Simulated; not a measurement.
{"formula": "AgCuIn2Te2Se2", "space_group": "C2", "property": "surface energy and band edges", "of": {"face": "(1 1 -1)", "terminations": ["Se, with In at 0.73 Å beneath it as cut", "Cu, with Te at 0.58 Å beneath it as cut"]}, "method": {"name": "r²SCAN+rVV10 on a slab", "program": "dft"}, "notes": ["The cut breaks 2.4 Ag–Se (2.64 Å), 2.4 Cu–Se (2.43 Å), 2.4 Cu–Te (2.57 Å) and 2.4 In–Te (2.78 Å) bonds per nm², for the two new faces together.", "The slab's two sides differ, so its energy and stress are their means, and any pair of numbers is in the order of the terminations.", "The slab is bare and stoichiometric. A learned potential (PET-OMat) chose its cut and starting positions, from which r²SCAN+rVV10 relaxed it, with its middle held.", "The values leave out spin–orbit coupling.", "The remaining notes are on the crystal's structure and ground state.", "The ground state's two gaps alone don't show whether spin–orbit coupling has inverted the bands.", "r²SCAN+rVV10 puts Cu's and Ag's filled d levels too high, so such a compound's gap is typically 0.6 to 1.1 eV too narrow, and can close.", "With spin–orbit coupling a gap in r²SCAN+rVV10 is usually too narrow, unless the bands are inverted, so it needn't be nearer the real one than the gap without."], "caution": "Some of these results are doubtful; see the notes after them.", "structure": {"cell": {"a": 8.601, "b": 12.203, "c": 6.131, "beta": 134.63}, "sites": [["Ag", "2a", 0, 0, 0], ["Cu", "2b", 0, 0.2774, 0.5], ["In", "2a", 0, 0.5085, 0], ["In", "2b", 0, 0.7693, 0.5], ["Te", "4c", 0.2244, 0.1469, 0.961], ["Se", "4c", 0.2337, 0.384, 0.4908]], "relaxed_in": "r²SCAN+rVV10", "starting_structure": "a calculated one from the Materials Project", "slab": {"atoms": 24, "thickness_A": 16.4, "surface_cell": {"a": 6.12, "b": 7.46, "gamma": 113.8}}}, "values": {"mean_surface_energy_J_per_m2": null, "ionisation_energy_eV": null, "electron_affinity_eV": null}, "ground_state": {"method": "r²SCAN+rVV10", "program": "dft", "energy_above_hull_meV_per_atom": 26, "magnetic_order": "none"}, "notes_on_the_results": {"notes": ["More than 3.5 Å below the face, neighbouring atoms move 0.5 Å against each other as the slab relaxes, so it may no longer be a piece of this crystal. So its figures are unreliable, and none is given as a value."], "on_the_method": {"known_error": "None applies, since it gives no value."}}, "run_times": {"this_property": ["The learned potential PET-OMat, first guess at the structure, which DFT may not use (8 atoms): 6 s on 4 vCPUs (Intel Xeon).", "The learned potential PET-OMat, screening and relaxations of candidate slabs, 3 runs (at most 128 atoms): from 57 s (1 face) to 4.2 min (14 faces) on 16 vCPUs, summing to 6.1 min.", "r²SCAN+rVV10 single point, 12 runs (cell with vacuum): from 18 s (24 atoms, 9 k-points) to 91 s (40 atoms, 16 k-points) on 16 vCPUs (AMD EPYC), summing to 9.1 min.", "r²SCAN+rVV10 single point, 9 runs: from 39 s (8 atoms, 140 k-points) to 3.5 min (32 atoms, 20 k-points, cell with vacuum) on 4 vCPUs, summing to 15 min.", "r²SCAN+rVV10 relaxation in a fixed cell, 9 runs (cell with vacuum): from 37 s (24 atoms, 12 k-points, 5 steps) to 83 s (40 atoms, 9 k-points, 7 steps) on 16 vCPUs (AMD EPYC), summing to 8.6 min.", "r²SCAN+rVV10 single point with band energies, 4 runs (bands at 20 k-points, cell with vacuum): from 75 s (32 atoms, 20 k-points) to 2.0 min (40 atoms, 16 k-points) on 16 vCPUs (AMD EPYC), summing to 5.8 min.", "r²SCAN+rVV10 single point with band energies (8 atoms, 75 k-points, bands at 1 k-point): 18 s on 4 vCPUs (Intel Xeon 6975P-C).", "HSE06 single point with band energies, 2 runs (8 atoms, 75 k-points): 31 s (bands at 2 k-points) and 47 s (bands at 5 k-points) on 16 vCPUs (AMD EPYC).", "HSE06 single point, 5 runs: from 67 s (8 atoms, 75 k-points) to 17 min (24 atoms, 9 k-points, cell with vacuum) on 16 vCPUs (AMD EPYC), summing to 59 min.", "Together these used 25 vCPU-hours.", "These runs were for 5 cuts of its faces together."]}}